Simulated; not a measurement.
{"formula": "Ca2Rh3CuSb4", "space_group": "P-4m2", "property": "relaxed structure and formation energy", "method": {"name": "r²SCAN", "program": "dft", "known_error": "On compounds other than oxides and halides in our tests, it missed measured formation enthalpies by 0.06 eV per atom and volumes by 1.6% on average. Its competing phases and elements may have used any of our builds. Put on one zero, their energies agreed within 0.13 meV per atom in nine of ten, but about one magnetic run in fifty ended in another state."}, "notes": ["A learned potential took the relaxation's first steps, and DFT finished it. No distortion of lower symmetry was looked for, except any that an order of spins or orbitals brings, so the crystal may be unstable against one.", "The values with spin–orbit coupling rest on a further run, with no atom moved. All the others leave it out.", "The hull is built from a list of measured and predicted phases of these elements, in the same method. Most of those were relaxed by a learned potential and then loosely by DFT, which in a few left the potential's cell as it was.", "In our tests the cohesive energies of 22 transition metals missed by 0.4 eV per atom on average, and a compound carries its elements' errors in proportion.", "The states at the Fermi level are averaged over about 0.1 eV.", "A label such as Rh1 counts that element's sites, in the structure's order.", "The formation energy is relative to fcc Ca, fcc Rh, fcc Cu and rhombohedral Sb.", "Our list of phases has no other structure of this formula, so none was compared."], "values": {"formation_energy_eV_per_atom": -0.643, "energy_above_hull_meV_per_atom": 89, "cohesive_energy_eV_per_atom": 4.1, "band_gap_eV": 0.0, "states_at_fermi_level_per_eV_per_atom": 0.48, "unenhanced_sommerfeld_coefficient_mJ_per_K2_per_mol_of_atoms": 1.14, "density_g_per_cm3": 7.29, "volume_Å3_per_atom": 21.4, "magnetic_order": "none", "formation_energy_with_spin_orbit_eV_per_atom": -0.638, "band_gap_with_spin_orbit_eV": 0.0, "states_at_fermi_level_with_spin_orbit_per_eV_per_atom": 0.48, "dimensions_of_bonding": 3, "is_polar": false, "nearest_neighbours_Å": {"Rh–Sb": 2.59, "Cu–Sb": 2.63, "Ca–Rh": 3.4}, "neighbours": {"Ca": "6 Rh (2 at 3.40 and 4 at 3.49 Å), 2 Cu at 3.40 Å and 8 Sb (4 at 3.41 and 4 at 3.53 Å) [1 more Sb at 3.89 Å]", "Rh1": "4 Sb at 2.63 Å, 4 Cu at 3.19 Å and 4 Ca at 3.40 Å", "Rh2": "5 Sb (1 at 2.59 and 4 at 2.61 Å) and 4 Ca at 3.49 Å", "Cu": "4 Sb at 2.63 Å, 4 Rh at 3.19 Å and 4 Ca at 3.40 Å", "Sb1 and Sb2": "4 Rh at 2.61 Å, 4 Sb at 3.19 Å and 4 Ca at 3.53 Å", "Sb3": "3 Rh (1 at 2.59 and 2 at 2.63 Å), 2 Cu at 2.63 Å and 4 Ca at 3.41 Å [1 more Ca at 3.89 Å]"}, "lowest_mixture_of_other_formulas": [{"formula": "Ca4Rh7Sb6", "space_group": "Im-3m", "share_of_atoms": 0.425, "formation_energy_eV_per_atom": -0.829, "structure_is_from": "Alexandria"}, {"formula": "CaCuSb", "space_group": "P6_3/mmc", "share_of_atoms": 0.3, "formation_energy_eV_per_atom": -0.791, "structure_is_from": "the Materials Project"}, {"formula": "RhSb", "space_group": "Pnma", "share_of_atoms": 0.2, "formation_energy_eV_per_atom": -0.524, "structure_is_from": "the Materials Project"}, {"formula": "RhSb2", "space_group": "P2_1/c", "share_of_atoms": 0.075, "formation_energy_eV_per_atom": -0.505, "structure_is_from": "the Materials Project"}], "energy_above_that_mixture_meV_per_atom": 89}, "structure": {"cell": {"a": 4.518, "c": 10.487}, "sites": [["Ca", "2g", 0, 0.5, 0.2419], ["Rh", "1a", 0, 0, 0], ["Rh", "2g", 0, 0.5, 0.6238], ["Cu", "1b", 0.5, 0.5, 0], ["Sb", "1c", 0.5, 0.5, 0.5], ["Sb", "1d", 0, 0, 0.5], ["Sb", "2g", 0, 0.5, 0.8707]], "relaxed_in": "r²SCAN", "before_relaxation": {"source": "a calculated one from the Alexandria database", "space_group": "P-4m2", "cell": {"a": 4.52, "c": 10.725}, "sites": [["Ca", "2g", 0, 0.5, 0.2405], ["Rh", "1a", 0, 0, 0], ["Rh", "2g", 0, 0.5, 0.6272], ["Cu", "1b", 0.5, 0.5, 0], ["Sb", "1c", 0.5, 0.5, 0.5], ["Sb", "1d", 0, 0, 0.5], ["Sb", "2g", 0, 0.5, 0.8697]]}}, "notes_on_the_results": {"notes": ["No lower state came from starting with parallel or opposed spins."]}, "run_times": {"relaxation_and_ground_state": ["The learned potential PET-MAD, first guess at the structure, which DFT may not use (10 atoms): 10 s on 4 vCPUs (AMD EPYC).", "r²SCAN single point, 8 runs: from 11 s (10 atoms, 144 k-points, spin-polarised, light settings) to 58 s (20 atoms, 72 k-points, spin-polarised, light settings) on 4 vCPUs, summing to 3.6 min.", "r²SCAN single point (20 atoms, 72 k-points, spin-polarised, light settings): 23 s on 16 vCPUs (AMD EPYC).", "r²SCAN relaxation, 2 runs (10 atoms): 10 s (192 k-points, 5 steps) and 18 s (432 k-points, 4 steps) on 16 vCPUs.", "r²SCAN single point with band energies (10 atoms, 216 k-points, bands at 121 k-points): 17 s on 16 vCPUs (AMD EPYC).", "r²SCAN single point with density of states (10 atoms, 147 k-points, 1,176-point k-mesh for the density of states): 13 s on 16 vCPUs (AMD EPYC).", "r²SCAN+SOC single point with density of states (10 atoms, 147 k-points, 1,176-point k-mesh for the density of states): 58 s on 16 vCPUs (AMD EPYC).", "Together these used 52 vCPU-minutes."]}}